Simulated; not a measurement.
{"formula": "LiTiF5", "space_group": "C2/c", "property": "doping limits", "method": {"name": "r²SCAN supercells of the charged native defects, at one k-point, corrected for their size, and set against HSE06's band edges", "program": "VASP 6.6.1, with our DFT code for the band edges and the permittivity, and pydefect 0.10.1 for the correction", "known_error": "Where two crystals' limits differed by 0.75 eV or more, the one with the lower value had reached the higher measured carrier density in 26 of 26 p-type pairs, mostly against three oxides, and 36 of 47 n-type ones, and in wide gaps the limits can be too hopeful by 0.7 eV or more."}, "notes": ["The limits are from vacancies of Li, Ti and F; interstitial Li, Ti and F; the antisites F on Li, F on Ti, Li on F, Ti on F, Ti on Li and Li on Ti. Net charges are in brackets, with any spin. With its electrons paired, each is taken at its usual charges, or, if it has none, at growing charges of both signs, up to one that is too great for it, and beyond 4 only as far as its ions' full charges lead. Unpaired electrons are tried where one of those states has a level for them. A listed state needn't be the defect's stable one anywhere in the gap, and at a high charge may include carriers that the host traps beside it. The supercell has 70 atoms, and its images lie 10.1 Å apart. There, at one mean-value k-point, away from Γ, VASP relaxed 83 defect structures with PBEsol, and then, with r²SCAN, each defect's best at each charge that it held. A relaxation stops, often at its first step in the second functional, once it is predicted to gain under 4 meV more in the first or 8 meV in the second, and that gain is counted. One that runs out of steps may have up to 50 meV left. The size correction (after Kumagai and Oba) uses a static permittivity of 5 to 26 by axis.", "A limit is the Fermi level at which the first of these native defects costs nothing, and says nothing of whether a dopant dissolves or is shallow. The growth may be as rich in F as the element is at 0 K, and isn't limited by the hot gas.", "The remaining notes are on the crystal's structure and ground state.", "The gap of a halide in r²SCAN is typically 25 to 35% too narrow, by our tests."], "structure": {"cell": {"a": 8.129, "b": 6.733, "c": 7.559, "beta": 118.66}, "sites": [["Li", "4e", 0, 0.4414, 0.25], ["Ti", "4a", 0, 0, 0], ["F", "4e", 0, 0.9296, 0.25], ["F", "8f", 0.0299, 0.2632, 0.4564], ["F", "8f", 0.2445, 0.4653, 0.861]], "relaxed_in": "r²SCAN", "starting_structure": "a calculated one from the Alexandria database"}, "values": {"host_band_gap_eV": 6.38, "p_type_limit_above_valence_band_eV": null, "n_type_limit_below_conduction_band_eV": null, "growth_for_these_limits": "the best for each doping"}, "ground_state": {"method": "r²SCAN", "program": "our DFT code", "energy_above_hull_meV_per_atom": 12, "magnetic_order": "none"}, "notes_on_the_results": {"notes": ["Aligned by the mean electrostatic potential, HSE06's valence-band top lies 1.05 eV below r²SCAN's, and its conduction-band bottom 0.63 eV above r²SCAN's, whose gap is 4.69 eV with the supercell's settings. HSE06 can make a gap this wide too narrow, and both limits too hopeful. In our tests the limits were up to 0.7 eV too hopeful in main-group oxides and nitrides, and the gaps fell shortest in salts, while those of titanates and a tantalate were about right. The chemical potentials are bounded by the crystal's competing phases, calculated in our DFT code with r²SCAN at 0 K. Any lower form of its own formula is ignored. These energies put the crystal 12 meV per atom above its competing phases of other formulas, which is within the functional's error, so it is taken as level with them, which narrows the chemical potentials' range or fixes them.", "p-type limit: not settled, since the whole cell rearranged around Ti on Li (3+), which might pin first. The structures that did settle put it at 1.16 eV or more, counted from the valence-band top into the gap. With the Fermi level at that value, interstitial Li (+) costs nothing. This is with chemical potentials, counted from the elements at 0 K, of −6.73 eV for Li, −18.11 eV for Ti and 0.00 eV for F, in equilibrium with F₂, solid TiF₄ from the Materials Project and solid Li₂TiF₆ from the Materials Project.", "In that growth, with the Fermi level at the valence-band top, the formation energies, in the order in which the donors would pin it, are −1.16 eV for interstitial Li (+), −1.98 eV for Li on F (2+), −0.87 eV for the F vacancy (+), −0.63 eV for interstitial F (+), −1.54 eV for interstitial Ti (4+), 1.49 eV for interstitial Ti (3+, spin 1/2), 1.09 eV for F on Li (+, spin 1/2), 6.70 eV for Ti on F (3+, spin 1), 3.86 eV for Li on F (+, spin 1/2), 11.00 eV for Ti on F (2+, spin 1/2) and 16.57 eV for Ti on F (+). For a lower form of interstitial Ti (4+), a lower form of Ti on F (3+, spin 1), Ti on F (5+) and Ti on F (4+) there is only a rough estimate from PBEsol, by which each would pin the Fermi level later. Interstitial Li (+) has 5 F at 1.88 to 2.19 Å.", "n-type limit: not settled, since a calculation gave no energy for the F vacancy (−) and the Ti vacancy (4−) and the atoms didn't settle around F on Li (2−), which might pin first. The structures that did settle put it at 0.50 eV or more, counted from the conduction-band bottom into the gap. With the Fermi level at that value, the Li vacancy (−) costs nothing. This is with chemical potentials, counted from the elements at 0 K, of −3.52 eV for Li, −5.31 eV for Ti and −3.20 eV for F, in equilibrium with solid TiF₄ from the Materials Project, solid Li₂TiF₆ from the Materials Project and solid Li₂Ti₄F₁₇ from our own calculations. The limit depends on how stable solid Li₂Ti₄F₁₇ really is, for which only a predicted structure was used.", "In that growth, with the Fermi level at the conduction-band bottom, the formation energies, in the order in which the acceptors would pin it, are −0.50 eV for the Li vacancy (−), −0.49 eV for interstitial F (−), 2.28 eV for Li on Ti (3−), 4.26 eV for Li on Ti (2−, spin 1/2), 10.35 eV for F on Ti (2−, spin 1/2) and 13.17 eV for F on Ti (−). For F on Ti (3−) and F on Ti (5−) there is only a rough estimate from PBEsol, by which each would pin the Fermi level later. Around the Li vacancy (−), its 4 nearest F (at first 1.86 to 1.89 Å away) move about 0.1 Å outwards.", "F on Li (2+), F on Ti (+), Li on F (4+) and Li on F (3+) are left out, since each doesn't hold that charge here, and takes electrons from the valence band or from distant atoms. F on Li (4−), Li on F (2−), Li on F (−) and Ti on F (−) are left out, since each doesn't hold that charge here, and gives electrons to the conduction band or to distant atoms. Whether a defect holds a charge was tested only in PBEsol or r²SCAN, so a state that is left out might be held with the Fermi level between r²SCAN's band edge and HSE06's. One of the runs for each of Ti on F (5+), F on Ti (5−) and Li on F (2−) gave no usable energy, so a cheaper form may have been missed. A hole or an electron in a wide orbital that is made of a band's own states is taken to move with that band's edge from r²SCAN to HSE06. The formation energies above include that change, which is 1.05 eV for F on Li (+, spin 1/2) and 0.63 eV for Li on F (+, spin 1/2)."]}, "run_times": {"this_property": ["Our DFT code, r²SCAN single point (14 atoms, 63 k-points): 12 s on 4 vCPUs (Intel Xeon).", "Our DFT code, HSE06 single point with band energies (14 atoms, 32 k-points, bands at 1 k-point): 27 s on 16 vCPUs (Intel Xeon).", "Our DFT code, r²SCAN single point with band energies (14 atoms, 128 k-points, bands at 4 k-points): 10 s on 4 vCPUs (Intel Xeon).", "Our DFT code, r²SCAN DFPT Γ-point phonons, permittivity and Born charges with their ground state (14 atoms, 63 k-points, further k-points of its own for the field's response): 40 s on 16 vCPUs (Intel Xeon).", "pydefect, finite-size charge corrections, 95 runs: 1 to 5 s each on 4 vCPUs, summing to 3.6 min.", "Its runs, timed or not, include those on the perfect crystal, and any on an element, but not those behind its hull of competing phases."]}}